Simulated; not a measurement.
{"formula": "MgAl2O4", "space_group": "Fd-3m", "property": "a dopant's or impurity's charge states, levels and formation energy", "of": {"defect": "Pd on Mg's site"}, "series": ["Guests on Mg's site in MgAl2O4 (Fd-3m)", "Pd on Mg's site in different crystals"], "results": {"r²SCAN": {"method": {"name": "r²SCAN supercell at one k-point, searched from several starting structures in PBEsol, corrected for its size, and set against HSE06's band edges, with the energies of the states that are stable or nearly so from a larger supercell of 182 atoms", "program": "VASP 6.6.1 for the supercells and the alignment of the band edges, and our DFT code for the host's permittivities, gap in HSE06 and competing phases, with our own scripts for the search, the relaxations and the size correction", "known_error": "As it's run here, against 33 measured levels of 4d and 5d metals on a site (21 in Si or Ge), this method was 0.18 eV off on average, or 14% of the gap (35% at worst), and mostly too high, where guessing mid-gap is 26% off. Any that it didn't find in the gap (5) count as at its edge. That passed our mark. The tests of the method as it's run here weren't blind: the calculation, and our rules for which values count, were refined after results on those cases had been seen, though nothing was fitted to them. Formation energies were checked only for 8 interstitial 3d metals in Si, and were 0.43 eV (16%) from measured ones on average, and mostly too low.", "formation_energies": "They are VASP's, all lowered by 0.11 eV, which is our DFT code's difference from it on single points at a charge of 0, each with its own elements. That is because VASP's PAW files here are lighter."}, "values": {"host_band_gap_in_HSE06_eV": 7.18, "stable_charges": [3, 2, 1, 0, -1, -2], "transition_levels": [{"charges": "+3/+2", "above_valence_band_eV": 0.09, "below_conduction_band_eV": 7.09}, {"charges": "+2/+1", "above_valence_band_eV": 0.68, "below_conduction_band_eV": 6.5}, {"charges": "+1/0", "above_valence_band_eV": 2.64, "below_conduction_band_eV": 4.54}, {"charges": "0/-1", "above_valence_band_eV": 4.39, "below_conduction_band_eV": 2.79}, {"charges": "-1/-2", "above_valence_band_eV": 6.03, "below_conduction_band_eV": 1.15}], "formation_energy_with_fermi_level_at_valence_band_top_eV": {"+4": -0.47, "+3": -1.02, "+2": -0.93, "+1": -0.25, "0": 2.4, "-1": 6.78, "-2": 12.82}, "formation_energy_with_fermi_level_in_mid_gap_eV": 2.4, "growth_for_these_energies": {"favours_the_defect": "most", "chemical_potentials_from_elements_at_0_K_eV": {"Pd": -0.09, "Mg": -5.14}, "in_equilibrium_with": ["O₂ gas at 1000 K and 1 bar", "solid PdAlO₂ from Alexandria", "solid Al₂O₃ from the Materials Project"]}, "unpaired_electrons": {"+3": 1, "+2": 2, "+1": 3, "0": 2, "-1": 1, "-2": 0}}, "bader_charges": {"method": "Bader's partition of r²SCAN's density in our DFT code, on VASP's structures and spins, in units of e. They are usually much smaller than formal charges.", "by_the_cell's_charge": {"+3": {"guest": 1.45, "atom_that_it_replaces": 1.75, "nearest_neighbours": [{"element": "O", "count": 4, "mean_charge": -1.21, "in_the_perfect_crystal": -1.73}]}, "+2": {"guest": 1.37, "atom_that_it_replaces": 1.75, "nearest_neighbours": [{"element": "O", "count": 4, "mean_charge": -1.32, "in_the_perfect_crystal": -1.73}]}, "+1": {"guest": 1.26, "atom_that_it_replaces": 1.75, "nearest_neighbours": [{"element": "O", "count": 4, "mean_charge": -1.45, "in_the_perfect_crystal": -1.73}]}, "0": {"guest": 1.0, "atom_that_it_replaces": 1.75, "nearest_neighbours": [{"element": "O", "count": 4, "mean_charge": -1.57, "in_the_perfect_crystal": -1.73}]}, "−1": {"guest": 0.52, "atom_that_it_replaces": 1.75, "nearest_neighbours": [{"element": "O", "count": 4, "mean_charge": -1.64, "in_the_perfect_crystal": -1.73}]}, "−2": {"guest": -0.18, "atom_that_it_replaces": 1.75, "nearest_neighbours": [{"element": "O", "count": 2, "mean_charge": -1.59, "in_the_perfect_crystal": -1.73}]}}}, "second_code": {"method": "Our DFT code repeated the stable states in r²SCAN as single points on VASP's structures and spins, with its own PAW files and its own energies of the elements. It then searched each for a lower electronic state, with the spin free and the atoms held. The structures, the band edges, any change in a larger supercell and any hydrogen-like estimate are taken from the first calculation, so those aren't checked.", "levels_above_valence_band": {"(+3/+2)": {"VASP_eV": 0.09, "dft_eV": 0.1, "difference_as_percent_of_the_gap": 0.2}, "(+2/+1)": {"VASP_eV": 0.68, "dft_eV": 0.7, "difference_as_percent_of_the_gap": 0.3}, "(+1/0)": {"VASP_eV": 2.64, "dft_eV": 2.63, "difference_as_percent_of_the_gap": -0.2}, "(0/−1)": {"VASP_eV": 4.39, "dft_eV": 4.36, "difference_as_percent_of_the_gap": -0.3}, "(−1/−2)": {"VASP_eV": 6.03, "dft_eV": 6.04, "difference_as_percent_of_the_gap": 0.0}}, "formation_energy_from_the_elements_in_mid_gap": {"VASP_eV": 7.56, "dft_eV": 7.45, "difference_as_percent": -1.4}, "search_by_charge": {"+3": "It found no state more than 0.05 eV lower.", "+2": "It found no state more than 0.05 eV lower.", "+1": "It found no state more than 0.05 eV lower.", "0": "It found no state more than 0.05 eV lower.", "−1": "It found no state more than 0.05 eV lower.", "−2": "It found no state more than 0.05 eV lower."}}, "g0w0": {"method": "Our DFT code ran G₀W₀ from r²SCAN, without spin–orbit coupling, on the host's own cell, with a k-mesh of 3×3×3, and on the defect's closed shells, with the supercell's 84 sites and one k-point. A closed shell's quasiparticle gives the level with the atoms held, and our own code corrects that for the cell's size, taking its charge as a point. VASP's energy of the relaxation that follows is added where an electron leaves, and subtracted where one arrives. A level that takes several electrons at once is the mean of its steps. These levels weren't converged in the cell's size or checked against measurements, and a d or f level can depend strongly on the functional from which G₀W₀ starts.", "host's_gap_eV": 8.76, "levels": {"(−1/−2)": {"r²SCAN's_level_as_percent_of_HSE06's_gap": 84, "G₀W₀'s_level_above_its_valence_band_eV": 6.79, "as_percent_of_its_gap": 77, "steps": [{"from_charge": -2, "to_charge": -1, "G₀W₀'s_level_with_the_atoms_held_eV": 4.72, "change_in_a_larger_supercell_eV": 0.2}]}}}}, "HSE06": {"method": {"name": "HSE06 supercell at one k-point, with the atoms relaxed from where r²SCAN left them after a search in PBEsol, and corrected for its size, with r²SCAN's changes of energy in a larger supercell of 182 atoms", "program": "Our DFT code, after the semilocal runs in VASP 6.6.1, with our own scripts for the search, the relaxations and the size correction", "known_error": "As it's run here, against 33 measured levels of 4d and 5d metals on a site (21 in Si or Ge), this method was 0.12 eV off on average, or 10% of the gap (32% at worst), and mostly too high, where guessing mid-gap is 26% off. Any that it didn't find in the gap (6) count as at its edge. That passed our mark. The tests of the method as it's run here weren't blind: the calculation, and our rules for which values count, were refined after results on those cases had been seen, though nothing was fitted to them."}, "values": {"host_band_gap_eV": 7.18, "stable_charges": [2, 1, 0, -1, -2], "transition_levels": [{"charges": "+2/+1", "above_valence_band_eV": 0.26, "below_conduction_band_eV": 6.92}, {"charges": "+1/0", "above_valence_band_eV": 2.27, "below_conduction_band_eV": 4.91}, {"charges": "0/-1", "above_valence_band_eV": 4.13, "below_conduction_band_eV": 3.06}, {"charges": "-1/-2", "above_valence_band_eV": 6.13, "below_conduction_band_eV": 1.05}], "capture_of_a_carrier": {"charge_before": -1, "captures": "hole", "zero_phonon_line_eV": 4.13, "relaxation_energy_eV": 1.06, "mean_phonon_energy_meV": 79, "huang_rhys_factor": 13.4, "classical_barrier_to_nonradiative_capture_eV": 2.22, "emission_peak_if_radiative_eV": 3.07, "emission_width_at_300_K_eV": 0.71}}}, "DD-RSH-CAM": {"method": {"name": "DD-RSH-CAM supercell at one k-point, with the atoms relaxed from where r²SCAN left them after a search in PBEsol, and corrected for its size, with r²SCAN's changes of energy in a larger supercell of 182 atoms", "program": "Our DFT code, after the semilocal runs in VASP 6.6.1, with our own scripts for the search, the relaxations and the size correction", "known_error": "As it's run here, against 31 measured levels of 4d and 5d metals on a site (21 in Si or Ge), this method was 0.17 eV off on average, or 13% of the gap (32% at worst), and mostly too high, where guessing mid-gap is 25% off. Any that it didn't find in the gap (6) count as at its edge. That passed our mark. It gave no value for 2 more. The tests of the method as it's run here weren't blind: the calculation, and our rules for which values count, were refined after results on those cases had been seen, though nothing was fitted to them."}, "values": {"host_band_gap_eV": 9.23, "stable_charges": [3, 2, 1, 0, -1, -2], "transition_levels": [{"charges": "+3/+2", "above_valence_band_eV": 0.54, "below_conduction_band_eV": 8.69}, {"charges": "+2/+1", "above_valence_band_eV": 0.89, "below_conduction_band_eV": 8.34}, {"charges": "+1/0", "above_valence_band_eV": 3.32, "below_conduction_band_eV": 5.92}, {"charges": "0/-1", "above_valence_band_eV": 5.58, "below_conduction_band_eV": 3.65}, {"charges": "-1/-2", "above_valence_band_eV": 8.09, "below_conduction_band_eV": 1.15}], "capture_of_a_carrier": {"charge_before": -1, "captures": "hole", "zero_phonon_line_eV": 5.58, "relaxation_energy_eV": 1.13, "mean_phonon_energy_meV": 85, "huang_rhys_factor": 13.3, "classical_barrier_to_nonradiative_capture_eV": 4.37, "emission_peak_if_radiative_eV": 4.45, "emission_width_at_300_K_eV": 0.76}}}}, "formation_energy_from_the_elements_in_mid_gap": {"about": "The guest comes from its element at 0 K, and any atom that it replaces returns to its own, so no compound limits their chemical potentials. The Fermi level is in the middle of HSE06's gap, and each method has its own lowest charge there. The elements have r²SCAN's structures and magnetic orders in each method, but for weak moments and moves worth under 0.05 eV, and any change that r²SCAN found in a larger supercell is added in each. Unless it's noted otherwise, the r²SCAN and rev-vdW-DF2 values are VASP's, shifted by our DFT code's difference from it on single points in r²SCAN. The HSE06 value comes from the same code and supercells as its levels, with no dispersion forces. The rev-vdW-DF2 value comes from single points in VASP on r²SCAN's structures and spins, at each charge within 0.5 eV of the lowest in r²SCAN. HSE06's and rev-vdW-DF2's formation energies haven't been checked against measurements. HSE06's value rests on elemental Pd, and a hybrid is poorly suited to a metal with partly filled d bands.", "r²SCAN": {"program": "VASP, shifted towards our DFT code", "charge": 0, "energy_eV": 7.45}, "HSE06": {"program": "our DFT code", "charge": 0, "energy_eV": 7.04, "by_charge_with_fermi_level_at_valence_band_top_eV": {"+2": 4.5, "+1": 4.76, "0": 7.04, "−1": 11.16, "−2": 17.29}}, "rev-vdW-DF2": {"program": "VASP, shifted towards our DFT code", "charge": 0, "energy_eV": 7.67}, "agreement": {"on_the_sign": "they agree", "spread_eV": 0.63, "spread_as_percent_of_the_mean_size": 9}}, "explaining_quantities": {"about": "These are for the first supercell, and the charges that came out stable, except those whose energy is only an estimate. Each functional relaxes from the last one's structure, and stops once it's predicted to gain under 8 meV more (16 in r²SCAN, after its first step), so distances may be a few hundredths of an Å off its own minimum, or still the last one's. One k-point can split bonds that should be equal, by as much as 6% for a soft centre in a narrow gap, and so a splitting of that size doesn't show a real distortion. A guest's move off its site may be false too. Orbitals are Kohn–Sham ones at the supercell's one k-point, which misses the band edges, and count from that functional's own valence-band top with no correction for the cell's charge, so they aren't transition levels. The nearest atoms needn't all be bonded.", "host_band_edges_on_r²SCAN's_structure_with_the_mean_potentials_aligned": {"r²SCAN": {"valence_band_top_eV": 0.0, "conduction_band_bottom_eV": 6.2}, "HSE06": {"valence_band_top_eV": -0.86, "conduction_band_bottom_eV": 6.32}}, "host_static_permittivity_in_r²SCAN_principal_values": [8.0, 8.0, 8.0], "r²SCAN": {"moments_and_shares": "within VASP's atomic spheres", "by_charge": {"+3": {"nearest_atoms_Å": {"O": [1.91, 1.95]}, "guest_off_its_site_Å": 0.09, "largest_move_of_a_host_atom_Å": 0.12, "the_cell's_moment_μB": 1, "moment_on_the_guest_μB": 0.53, "highest_filled_orbital": {"eV": -0.08, "percent_on_the_guest": 0}, "lowest_empty_orbital": {"eV": 0.3, "percent_on_the_guest": 40}}, "+2": {"no_atom_moved_in_this_functional": true, "nearest_atoms_Å": {"O": [1.99, 1.99]}, "guest_off_its_site_Å": 0.11, "largest_move_of_a_host_atom_Å": 0.13, "the_cell's_moment_μB": 2, "moment_on_the_guest_μB": 1.06, "highest_filled_orbital": {"eV": 0.13, "percent_on_the_guest": 32}, "lowest_empty_orbital": {"eV": 0.61, "percent_on_the_guest": 45}}, "+1": {"nearest_atoms_Å": {"O": [2.0, 2.01, 2.01, 2.01]}, "guest_off_its_site_Å": 0.0, "largest_move_of_a_host_atom_Å": 0.07, "the_cell's_moment_μB": 3, "moment_on_the_guest_μB": 1.67, "highest_filled_orbital": {"eV": 0.41, "percent_on_the_guest": 38}, "lowest_empty_orbital": {"eV": 2.0, "percent_on_the_guest": 63}}, "0": {"nearest_atoms_Å": {"O": [2.06, 2.06, 2.07, 2.07]}, "guest_off_its_site_Å": 0.09, "largest_move_of_a_host_atom_Å": 0.19, "the_cell's_moment_μB": 2, "moment_on_the_guest_μB": 1.36, "highest_filled_orbital": {"eV": 2.11, "percent_on_the_guest": 70}, "lowest_empty_orbital": {"eV": 3.0, "percent_on_the_guest": 75}}, "-1": {"nearest_atoms_Å": {"O": [2.03, 2.03, 2.24, 2.27]}, "guest_off_its_site_Å": 0.32, "largest_move_of_a_host_atom_Å": 0.27, "the_cell's_moment_μB": 1, "moment_on_the_guest_μB": 0.78, "highest_filled_orbital": {"eV": 3.65, "percent_on_the_guest": 84}, "lowest_empty_orbital": {"eV": 4.51, "percent_on_the_guest": 82}}, "-2": {"nearest_atoms_Å": {"O": [2.03, 2.54], "Al": [2.5]}, "guest_off_its_site_Å": 0.77, "largest_move_of_a_host_atom_Å": 0.94, "the_cell's_moment_μB": 0, "highest_filled_orbital": {"eV": 3.45, "percent_on_the_guest": 72}, "lowest_empty_orbital": {"eV": 6.89, "percent_on_the_guest": 20}}}}, "HSE06": {"moments_and_shares": "Hirshfeld's and Voronoi's, in our DFT code", "by_charge": {"+2": {"nearest_atoms_Å": {"O": [1.89, 1.89, 1.97, 1.97]}, "guest_off_its_site_Å": 0.12, "largest_move_of_a_host_atom_Å": 0.13, "the_cell's_moment_μB": 2, "moment_on_the_guest_μB": 1.03, "highest_filled_orbital": {"eV": 0.07, "percent_on_the_guest": 20}, "lowest_empty_orbital": {"eV": 1.79, "percent_on_the_guest": 44}}, "+1": {"nearest_atoms_Å": {"O": [1.99, 1.99, 1.99, 1.99]}, "guest_off_its_site_Å": 0.0, "largest_move_of_a_host_atom_Å": 0.05, "the_cell's_moment_μB": 3, "moment_on_the_guest_μB": 1.75, "highest_filled_orbital": {"eV": 0.28, "percent_on_the_guest": 25}, "lowest_empty_orbital": {"eV": 3.26, "percent_on_the_guest": 57}}, "0": {"nearest_atoms_Å": {"O": [2.05, 2.05, 2.05, 2.06]}, "guest_off_its_site_Å": 0.07, "largest_move_of_a_host_atom_Å": 0.17, "the_cell's_moment_μB": 2, "moment_on_the_guest_μB": 1.43, "highest_filled_orbital": {"percent_on_the_guest": 56}, "lowest_empty_orbital": {"eV": 4.42, "percent_on_the_guest": 69}}, "-1": {"nearest_atoms_Å": {"O": [2.03, 2.03, 2.21, 2.24]}, "guest_off_its_site_Å": 0.28, "largest_move_of_a_host_atom_Å": 0.25, "the_cell's_moment_μB": 1, "moment_on_the_guest_μB": 0.79, "highest_filled_orbital": {"eV": 3.46, "percent_on_the_guest": 73}, "lowest_empty_orbital": {"eV": 6.19, "percent_on_the_guest": 71}}, "-2": {"nearest_atoms_Å": {"O": [2.01, 2.55], "Al": [2.5]}, "guest_off_its_site_Å": 0.78, "largest_move_of_a_host_atom_Å": 0.92, "the_cell's_moment_μB": 0, "highest_filled_orbital": {"eV": 3.72, "percent_on_the_guest": 55}, "lowest_empty_orbital": {"eV": 7.94, "percent_on_the_guest": 7}}}}, "DD-RSH-CAM": {"moments_and_shares": "Hirshfeld's and Voronoi's, in our DFT code", "nearest_atoms_of_the_replaced_atom_Å": {"O": [1.95, 1.95, 1.95, 1.95]}, "by_charge": {"+3": {"nearest_atoms_Å": {"O": [1.85, 1.85, 1.88]}, "guest_off_its_site_Å": 0.11, "largest_move_of_a_host_atom_Å": 0.17, "the_cell's_moment_μB": 1, "moment_on_the_guest_μB": 0.48, "highest_filled_orbital": {"eV": -0.13, "percent_on_the_guest": 0}, "lowest_empty_orbital": {"eV": 3.74, "percent_on_the_guest": 39}}, "+2": {"nearest_atoms_Å": {"O": [1.89, 1.97, 1.97]}, "guest_off_its_site_Å": 0.12, "largest_move_of_a_host_atom_Å": 0.15, "the_cell's_moment_μB": 2, "moment_on_the_guest_μB": 1.01, "highest_filled_orbital": {"eV": -0.08, "percent_on_the_guest": 7}, "lowest_empty_orbital": {"eV": 3.88, "percent_on_the_guest": 49}}, "+1": {"nearest_atoms_Å": {"O": [1.98, 1.99, 1.99, 1.99]}, "guest_off_its_site_Å": 0.0, "largest_move_of_a_host_atom_Å": 0.05, "the_cell's_moment_μB": 3, "moment_on_the_guest_μB": 1.89, "highest_filled_orbital": {"eV": 0.06, "percent_on_the_guest": 11}, "lowest_empty_orbital": {"eV": 5.79, "percent_on_the_guest": 61}}, "0": {"nearest_atoms_Å": {"O": [2.05, 2.05, 2.06, 2.07]}, "guest_off_its_site_Å": 0.06, "largest_move_of_a_host_atom_Å": 0.17, "the_cell's_moment_μB": 2, "moment_on_the_guest_μB": 1.56, "highest_filled_orbital": {"eV": 1.55, "percent_on_the_guest": 48}, "lowest_empty_orbital": {"eV": 7.25, "percent_on_the_guest": 72}}, "-1": {"nearest_atoms_Å": {"O": [2.06, 2.06, 2.2, 2.24]}, "guest_off_its_site_Å": 0.22, "largest_move_of_a_host_atom_Å": 0.24, "the_cell's_moment_μB": 1, "moment_on_the_guest_μB": 0.85, "highest_filled_orbital": {"eV": 3.47, "percent_on_the_guest": 72}, "lowest_empty_orbital": {"eV": 9.26, "percent_on_the_guest": 68}}, "-2": {"nearest_atoms_Å": {"O": [2.01, 2.6], "Al": [2.51]}, "guest_off_its_site_Å": 0.8, "largest_move_of_a_host_atom_Å": 0.9, "the_cell's_moment_μB": 0, "highest_filled_orbital": {"eV": 4.28, "percent_on_the_guest": 56}, "lowest_empty_orbital": {"eV": 10.09, "percent_on_the_guest": 5}}}}}, "structure": {"host": {"relaxed_in": "r²SCAN", "relaxed_by": "our DFT code", "origin_choice": 2, "cell": {"a": 8.085}, "sites": [["Mg", "8a", 0.125, 0.125, 0.125], ["Al", "16d", 0.5, 0.5, 0.5], ["O", "32e", 0.2636, 0.2636, 0.2636]], "starting_structure": "a measured one from the Crystallography Open Database"}, "defect_in_r²SCAN": {"supercell_vectors_Å": [[-8.085, -4.042, 4.042], [-4.042, 4.042, 8.085], [-4.042, 8.085, -4.042]], "the_16_nearest_atoms_from_the_guest_by_charge_Å": {"+3": [["O", -1.2, 0.94, -1.15], ["O", 1.19, 0.96, 1.16], ["O", 1.12, -1.19, -1.05], ["O", -1.1, -1.19, 1.08], ["O", 0.88, 3.01, -0.88], ["O", -0.88, 3.01, 0.89], ["O", 0.88, 0.79, -3.12], ["Al", -1.02, 3.03, -1.01], ["Al", 1.01, 3.03, 1.02], ["O", -3.14, 0.79, 0.89], ["O", -0.89, 0.82, 3.16], ["O", 3.17, 0.83, -0.89], ["Al", -1.02, 0.89, -3.12], ["O", -0.89, -1.0, -3.13], ["Al", -3.14, 0.89, -1.01], ["O", 0.89, -0.97, 3.16]], "+2": [["O", -1.19, 0.93, -1.19], ["O", 1.19, 0.94, 1.19], ["O", -1.13, -1.17, 1.14], ["O", 1.14, -1.17, -1.13], ["O", 0.88, 3.0, -0.89], ["O", -0.89, 3.01, 0.89], ["Al", -1.02, 2.99, -1.01], ["Al", 1.01, 2.99, 1.01], ["O", 0.89, 0.79, -3.15], ["O", -3.15, 0.79, 0.89], ["O", 3.16, 0.81, -0.89], ["O", -0.89, 0.81, 3.16], ["Al", -1.02, 0.88, -3.12], ["Al", -3.12, 0.88, -1.02], ["Al", 3.12, 0.9, 1.02], ["Al", 1.02, 0.9, 3.12]], "+1": [["O", -1.15, 1.16, -1.15], ["O", 1.16, -1.16, -1.16], ["O", -1.16, -1.16, 1.16], ["O", 1.16, 1.17, 1.16], ["O", -0.89, -3.14, -0.89], ["O", -3.14, -0.89, -0.89], ["O", -0.89, -0.89, -3.14], ["O", 0.9, -3.14, 0.9], ["O", -3.14, 0.89, 0.9], ["O", 0.9, 0.89, -3.14], ["O", 3.14, -0.89, 0.89], ["O", 0.89, -0.89, 3.14], ["O", 3.14, 0.9, -0.9], ["O", -0.9, 0.9, 3.14], ["Al", -1.01, 1.02, -3.08], ["Al", -3.08, 1.02, -1.01]], "0": [["O", -1.26, 1.06, -1.24], ["O", 1.25, 1.07, 1.24], ["O", -1.18, -1.25, 1.16], ["O", 1.17, -1.25, -1.16], ["O", 0.89, 3.03, -0.89], ["O", -0.89, 3.03, 0.89], ["Al", -1.04, 2.95, -1.03], ["Al", 1.03, 2.96, 1.03], ["O", -0.89, 0.81, 3.14], ["O", 0.88, 0.8, -3.15], ["O", 3.15, 0.81, -0.88], ["O", -3.16, 0.8, 0.88], ["Al", 1.05, 0.93, 3.08], ["Al", -1.05, 0.92, -3.08], ["Al", 3.09, 0.93, 1.04], ["Al", -3.09, 0.92, -1.05]], "-1": [["O", -0.84, -1.31, 1.3], ["O", -0.82, 1.3, -1.32], ["O", 1.49, 1.19, 1.18], ["O", 1.49, -1.2, -1.22], ["Al", -2.7, 1.03, -1.05], ["O", -2.82, 0.88, 0.88], ["O", -2.81, -0.9, -0.89], ["Al", -2.71, -1.05, 1.04], ["Mg", -1.63, 1.97, 1.97], ["Mg", -1.65, -1.98, -2.01], ["O", -0.58, 0.86, 3.15], ["O", -0.58, 3.18, 0.86], ["O", -0.59, -3.16, -0.9], ["Al", -0.7, -1.07, 3.09], ["Al", -0.71, -3.1, 1.04], ["Al", -0.69, 3.1, -1.08]], "-2": [["O", 0.39, 1.35, -1.34], ["O", -0.51, -1.39, 1.39], ["Al", -2.27, 0.74, -0.74], ["O", 1.9, -1.33, -1.04], ["O", 1.92, 1.06, 1.33], ["O", -2.56, -1.16, -0.67], ["O", -2.57, 0.67, 1.16], ["Mg", -1.18, -2.01, -1.75], ["Mg", -1.19, 1.76, 2.0], ["Al", -2.41, -1.23, 1.23], ["Al", -0.15, 0.9, -2.97], ["Al", -0.15, 2.98, -0.9], ["O", -0.1, -1.03, -3.06], ["O", -0.09, 3.07, 1.04], ["O", -0.17, 0.73, 3.3], ["O", -0.16, -3.32, -0.7]]}}}, "notes": {"on all the methods": ["Charges from +4 to −2 were calculated, in a supercell of 84 atoms whose images lie 9.9 Å apart. There, at one mean-value k-point, away from Γ, VASP relaxed 65 defect structures with PBEsol, and then, with r²SCAN, the best at each charge that the defect held. A relaxation stops, often at its first step in the second functional, once it is predicted to gain under 4 meV more in the first or 8 meV in the second (16 after its first step), and that gain is counted. One that runs out of steps may have up to 50 meV left. The size correction (after Kumagai and Oba) uses a static permittivity of 8.0. Of the structures in PBEsol, 32 began from random distortions, at charges of +3, +2, +1, 0, −1 and −2. Where PBEsol left other forms near the best there, the lowest few were relaxed in r²SCAN too. Last, four in PBEsol began from the best structure of a nearby charge. That stage, with its finds carried to nearby charges, lowered the first supercell's own state by 0.26 eV at −2.", "An electron that might trap itself beside it wasn't sought.", "Only the nearest neighbours are listed, so longer bonds may be left out.", "Every value leaves out spin–orbit coupling, which in r²SCAN hardly changes the host's gap.", "The host was relaxed with its symmetry kept. On a coarser k-mesh that both codes took, VASP's gap with the supercell's PAW files differs from our DFT code's in HSE06 by −0.018 eV (−0.3%), and in DD-RSH-CAM by −0.079 eV (−0.9%). The conduction-band bottom is set by our DFT code's gap, so depths below it from VASP's cells would change by as much against VASP's own.", "DD-RSH-CAM's share of exact exchange comes from the electronic permittivity in r²SCAN, and wasn't made self-consistent. Fitted to the screening in the random-phase approximation on r²SCAN's bands, its inverse range is 1.50 Å⁻¹.", "The search can still miss a lower structure. In 91 settled defects of a random sample, twelve further random starting structures at each charge that they held lowered the least energy at some Fermi level by over 0.1 eV in 11, in r²SCAN's first supercell. The median of those falls was 0.4 eV (17% of the gap), and the largest 1.9 eV. Counting unstable charges too, 27 of 424 states fell by over 0.1 eV. This record's values include no such further random structures.", "At a charge of −2, the stage with random starts replaced the search's earlier state, for a gain of under 0.5 eV. That earlier state didn't go on to any larger supercell or hybrid, where it could be the lower. ", "To scale any error here, 0.1 eV is 1.4% of this crystal's gap in HSE06. The tests and other runs of ours that the methods' notes cite mostly used earlier builds of the programs."], "on r²SCAN": ["Aligned by the mean electrostatic potential, HSE06's valence-band top lies 0.86 eV below r²SCAN's, and its conduction-band bottom 0.11 eV above r²SCAN's, whose gap is 6.20 eV with the supercell's settings. Unless it is said below, a deep level stays put while those edges move, so its depth changes by that edge's shift.", "With r²SCAN, VASP also relaxed the states that are stable or nearly so in a larger supercell, of 182 atoms whose images lie 12.8 Å apart, and corrected them likewise. That changed their energies by −0.03 eV at +3, −0.03 eV at +2, 0.00 eV at +1, −0.02 eV at 0, −0.05 eV at −1 and +0.15 eV at −2. The results include those changes, while the structures and the relaxation that follows a capture are the first cell's. Any other charge takes the change of the nearest one that was repeated. Counting from the valence-band top, the first cell alone gave (+3/+2) at 0.09 eV; (+2/+1) at 0.65 eV; (+1/0) at 2.67 eV; (0/−1) at 4.42 eV; (−1/−2) at 5.83 eV. A still larger cell might move (−1/−2) by up to as much again, either way.", "Of that relaxation, 0.46 eV is the correction for the cell's size, mostly for the ions' polarisation beyond it. The motion and its forces are only those within the cell. By the forces that set off that motion, the phonons' mean energy is 75 meV, and so the Huang–Rhys factor is 14. That makes the band 0.67 eV wide at half its height in the cold, and 0.71 eV at 300 K. The two states' parabolas cross 2.5 eV up, which is the classical barrier to capture without light. Any error in HSE06's gap passes into these energies. Stiff modes rule the phonons' mean energy, so the Huang–Rhys factor is a lower bound. This isn't the light of a transition within Pd's own d or f shells, which wasn't calculated. The hole is taken from its band's edge, though by this method it first traps itself in this crystal, by 0.67 eV, which would lower the zero-phonon line by as much. In our tests of an earlier version of this method in GaN, emission peaks were 0.15 to 0.9 eV too low, or 4 to 26% of its gap.", "Where Pd has a partly filled d or f shell, its levels are less sure, since r²SCAN misplaces such a shell. That near the valence-band top, and at so high a charge, (+3/+2) may not lie in the gap at all, given the error of the correction for the cell's size.", "O₂ is taken as no richer than at 1000 K and 1 bar, and all else is at 0 K. With the Fermi level less than 0.47 eV above the valence-band top, or less than 0.77 eV below the conduction-band bottom, its energy is below zero, so it would form until it had pushed the Fermi level back.", "At a charge of +4, where it isn't stable, the last carriers may be the band's own, which only so small a cell holds near the defect. The size correction reaches 4.1 eV in the first supercell, so the energy at a charge of +4 and +3 is less sure. The level (+3/+2) lies inside r²SCAN's own valence band, and would leave the gap if it moved with that edge to HSE06's. The level (+2/+1) lies inside r²SCAN's own valence band, and would leave the gap if it moved with that edge to HSE06's. By this method, the last hole at a charge of +3 and +2 is bound hardly more deeply, if at all, than one that traps itself in the perfect crystal, which gains 0.67 eV with its self-interaction avoided. So it may belong or pass to the host, and those charges may not be stable. Its structure at a charge of +3 isn't described here, and may differ by bonds that are broken or made. HSE06 often makes so wide a gap too narrow, by a few tenths of an eV or, in the widest, by over 2 eV, so levels may lie further from one edge or both than is given, and one just inside the true gap may be missed. The edges' error also passes into the formation energies of charged states, and of those with a shallow or localised carrier.", "The chemical potentials rest on energies at 0 K in r²SCAN, by our DFT code, of the elements, the host and any competing phases, each relaxed within its symmetry and searched for lower magnetic states in small cells. Those phases were picked from lists of known and predicted crystals by earlier calculations and learned potentials' estimates, so one may have been missed. Unmeasured cells that seem to be only the host with a little of the guest weren't counted.", "The potentials depend on a compound of which our lists have no measured structure. If it isn't really so stable, the defect would usually cost less."], "on HSE06": ["Our DFT code then relaxed the perfect cell and seven of the defect's structures in HSE06, on the same lattice. The perfect cell's atoms hardly moved. The valence-band top and the gap of 7.18 eV are HSE06's by our DFT code for the crystal's own cell, whose atoms were relaxed likewise, but on a k-mesh and with its symmetry kept. That hardly changed the gap.", "At each structure's end our DFT code searched for a lower electronic state, with the net spin free. The atoms were held in that search, so it can miss a state that is lower only once they have moved. For the states that count it found none more than 0.03 eV lower.", "With r²SCAN, VASP also relaxed the states that are stable or nearly so in a larger supercell, of 182 atoms whose images lie 12.8 Å apart, and corrected them likewise. That changed their energies by −0.03 eV at +3, −0.03 eV at +2, 0.00 eV at +1, −0.02 eV at 0, −0.05 eV at −1 and +0.15 eV at −2. HSE06 wasn't run in that cell, and its energies at those charges are given the same changes. A still larger cell might move a level by up to as much again, either way. Any other charge takes the change of the nearest one that was repeated.", "As the Fermi level rises through the gap, the defect's charge goes from +2 to +1, then 0, then −1, then −2. (+2/+1) lies 0.26 eV above the valence-band top and 6.92 eV below the conduction-band bottom. (+1/0) lies 2.27 eV above the valence-band top and 4.91 eV below the conduction-band bottom. (0/−1) lies 4.13 eV above the valence-band top and 3.06 eV below the conduction-band bottom. (−1/−2) lies 6.13 eV above the valence-band top and 1.05 eV below the conduction-band bottom.", "The defect's own relaxation in HSE06 gained 0.23 eV at +4, 0.14 eV at +3, 0.05 eV at +2, 0.02 eV at +1, 0.01 eV at 0, 0.02 eV at −1 and 0.02 eV at −2.", "At a charge of −1 the defect can capture a hole from the valence-band top, which frees 4.13 eV. The atoms then move, by 2.2 amu^½ Å in mass-weighted distance, and give 1.06 eV to phonons, so the emission peaks at 3.07 eV. Of that relaxation, 0.46 eV is the correction for the cell's size, mostly for the ions' polarisation beyond it. The motion and its forces are only those within the cell. By the forces that set off that motion, the phonons' mean energy is 79 meV, and so the Huang–Rhys factor is 13. That makes the band 0.68 eV wide at half its height in the cold, and 0.71 eV at 300 K. The two states' parabolas cross 2.2 eV up, which is the classical barrier to capture without light. Any error in HSE06's gap passes into these energies. Stiff modes rule the phonons' mean energy, so the Huang–Rhys factor is a lower bound. This isn't the light of a transition within Pd's own d or f shells, which wasn't calculated. This hybrid's light, as it's calculated here, wasn't checked against measurement.", "Where Pd has a partly filled d or f shell, its levels are less sure, since its starting structures and spins come from semilocal functionals, and a hybrid too can misplace such a shell. That near the valence-band top, and at so high a charge, (+2/+1) may not lie in the gap at all, given the error of the correction for the cell's size.", "In the study in r²SCAN, the last hole at a charge of +2 is bound hardly more deeply, if at all, than one that traps itself in the perfect crystal, which gains 0.67 eV with its self-interaction avoided. So it may belong or pass to the host, and that charge may not be stable. HSE06 often makes so wide a gap too narrow, by a few tenths of an eV or, in the widest, by over 2 eV, so levels may lie further from one edge or both than is given, and one just inside the true gap may be missed."], "on DD-RSH-CAM": ["Our DFT code then relaxed the perfect cell and seven of the defect's structures in DD-RSH-CAM, on the same lattice. The perfect cell's atoms moved by up to 0.01 Å, which gained 0.05 eV, and the defect's structures were given the same moves beforehand. The valence-band top and the gap of 9.24 eV are DD-RSH-CAM's by our DFT code for the crystal's own cell, whose atoms were relaxed likewise, but on a k-mesh and with its symmetry kept. That narrowed the gap by 0.02 eV. DD-RSH-CAM's share of exact exchange falls from 100% at short range to 34% at long range, which is the inverse of the crystal's electronic permittivity, and is half way between at 0.3 Å.", "At each structure's end our DFT code searched for a lower electronic state, with the net spin free. The atoms were held in that search, so it can miss a state that is lower only once they have moved. For the states that count it found none more than 0.03 eV lower.", "With r²SCAN, VASP also relaxed the states that are stable or nearly so in a larger supercell, of 182 atoms whose images lie 12.8 Å apart, and corrected them likewise. That changed their energies by −0.03 eV at +3, −0.03 eV at +2, 0.00 eV at +1, −0.02 eV at 0, −0.05 eV at −1 and +0.15 eV at −2. DD-RSH-CAM wasn't run in that cell, and its energies at those charges are given the same changes. A still larger cell might move a level by up to as much again, either way. Any other charge takes the change of the nearest one that was repeated.", "As the Fermi level rises through the gap, the defect's charge goes from +3 to +2, then +1, then 0, then −1, then −2. (+3/+2) lies 0.54 eV above the valence-band top and 8.69 eV below the conduction-band bottom. (+2/+1) lies 0.89 eV above the valence-band top and 8.34 eV below the conduction-band bottom. (+1/0) lies 3.32 eV above the valence-band top and 5.92 eV below the conduction-band bottom. (0/−1) lies 5.58 eV above the valence-band top and 3.65 eV below the conduction-band bottom. (−1/−2) lies 8.09 eV above the valence-band top and 1.15 eV below the conduction-band bottom.", "That puts (+3/+2) 7.09 eV, (+2/+1) 6.50 eV, (+1/0) 4.54 eV, (0/−1) 2.79 eV and (−1/−2) 1.15 eV below HSE06's conduction-band bottom.", "At a charge of 0, with two unpaired electrons and 78% of the atoms' spin on one Pd, it has 4 O at 2.06 Å, where Mg had 4 O at 1.95 Å. At a charge of +1, with three unpaired electrons and 63% of the atoms' spin on one Pd, it has 4 O at 1.99 Å, where Mg had 4 O at 1.95 Å. At a charge of −1, with one unpaired electron and 86% of the atoms' spin on one Pd, it has 4 O at 2.06 to 2.24 Å, where Mg had 4 O at 1.95 Å.", "The defect's own relaxation in DD-RSH-CAM gained 0.75 eV at +4, 0.32 eV at +3, 0.16 eV at +2, 0.05 eV at +1, 0.03 eV at 0, 0.06 eV at −1 and 0.06 eV at −2.", "At a charge of −1 the defect can capture a hole from the valence-band top, which frees 5.58 eV. The atoms then move, by 1.8 amu^½ Å in mass-weighted distance, and give 1.13 eV to phonons, so the emission peaks at 4.45 eV. Of that relaxation, 0.47 eV is the correction for the cell's size, mostly for the ions' polarisation beyond it. The motion and its forces are only those within the cell. By the forces that set off that motion, the phonons' mean energy is 85 meV, and so the Huang–Rhys factor is 13. That makes the band 0.73 eV wide at half its height in the cold, and 0.76 eV at 300 K. The two states' parabolas cross 4.4 eV up, which is the classical barrier to capture without light. Any error in DD-RSH-CAM's gap passes into these energies. Stiff modes rule the phonons' mean energy, so the Huang–Rhys factor is a lower bound. This isn't the light of a transition within Pd's own d or f shells, which wasn't calculated. This hybrid's light, as it's calculated here, wasn't checked against measurement.", "Where Pd has a partly filled d or f shell, its levels are less sure, since its starting structures and spins come from semilocal functionals, and a hybrid too can misplace such a shell.", "In the study in r²SCAN, the last hole at a charge of +3 and +2 is bound hardly more deeply, if at all, than one that traps itself in the perfect crystal, which gains 0.67 eV with its self-interaction avoided. So it may belong or pass to the host, and those charges may not be stable. In our tests on oxides of Zn, Cd or main-group metals, DD-RSH-CAM's gap was usually wider than the measured one, in nine of them by 0.7 eV on average. So this gap may be too wide, and levels may lie nearer one edge or both than is given."]}, "run_times": ["HSE06 single point, with a search for lower states, in our DFT code, 2 runs (84 atoms): 163 to 1,180 s each on 8 vCPUs (AMD EPYC, Intel Xeon).", "HSE06 relaxation, with a search for lower states, in our DFT code, 9 runs (84 atoms): 75 to 2,639 s each on 8 vCPUs (AMD EPYC, Intel Xeon).", "HSE06 band edges of the host in our DFT code (14 atoms): 12 s on 16 vCPUs (AMD EPYC).", "HSE06 relaxation of the host's own cell in our DFT code (14 atoms): 20 s on 8 vCPUs (AMD EPYC).", "HSE06 band edges of the host in our DFT code (14 atoms): 80 s on 8 vCPUs (Intel Xeon).", "DD-RSH-CAM single point, with a search for lower states, in our DFT code, 2 runs (84 atoms): 335 to 1,371 s each on 8 vCPUs (AMD EPYC, Intel Xeon).", "DD-RSH-CAM relaxation, with a search for lower states, in our DFT code, 9 runs (84 atoms): 305 to 5,039 s each on 8 vCPUs (AMD EPYC, Intel Xeon).", "DD-RSH-CAM band edges of the host in our DFT code (14 atoms): 18 s on 16 vCPUs (AMD EPYC).", "DD-RSH-CAM relaxation of the host's own cell in our DFT code (14 atoms): 108 s on 8 vCPUs (Intel Xeon).", "DD-RSH-CAM band edges of the host in our DFT code (14 atoms): 52 s on 8 vCPUs (AMD EPYC).", "HSE06 single point of a reference in our DFT code, 2 runs (1 to 2 atoms): 21 to 24 s each on 8 vCPUs (AMD EPYC).", "r²SCAN single point, with a search for lower states, in our DFT code, 7 runs (84 atoms): 34 to 227 s each on 8 vCPUs (AMD EPYC, Intel Xeon).", "r²SCAN single point of a reference in our DFT code, 2 runs (1 to 2 atoms): 3 to 4 s each on 8 vCPUs (AMD EPYC).", "G₀W₀ of the host in our DFT code (14 atoms): 7 s on 16 vCPUs (AMD EPYC).", "G₀W₀ of a doped supercell in our DFT code (84 atoms): 76 s on 16 vCPUs (Intel Xeon)."]}